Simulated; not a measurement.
{"formula": "Ba2PtAuAl4", "space_group": "Amm2", "property": "plasma frequency and Fermi velocity", "method": {"name": "r²SCAN", "program": "The DFT code and BoltzTraP2 26.3.1", "known_error": "In our tests on 28 metals, its plasma frequencies missed the measured ones by 13% in the median and were mostly too high, most of all in the magnets Fe and FeSn, at 1.7 and 2.6 times the measured."}, "notes": ["BoltzTraP2 interpolated the bands from 1184 irreducible k-points. The sums over the Fermi surface are at 300 K, without spin–orbit coupling. The plasma frequency is Drude's, unscreened. All electrons are taken to have one mean free path λ, which isn't calculated. Correlations that make electrons heavier are left out."], "structure": {"cell": {"a": 7.402, "b": 4.292, "c": 12.562}, "sites": [["Ba", "2a", 0, 0, 0], ["Ba", "2b", 0.5, 0, 0.0874], ["Pt", "2a", 0, 0, 0.2648], ["Au", "2b", 0.5, 0, 0.8178], ["Al", "4c", 0.1815, 0, 0.7302], ["Al", "4c", 0.3061, 0, 0.3564]], "relaxed_in": "r²SCAN", "starting_structure": "a calculated one from the Open Quantum Materials Database"}, "values": {"plasma_frequency_eV": 3.76, "rms_fermi_velocity_1e5_m_per_s": 5.14, "resistivity_times_mean_free_path_1e-16_ohm_m2": 19.5, "lowest_plasma_frequency_eV": 2.68, "highest_plasma_frequency_eV": 4.52, "resistivity_times_mean_free_path_along_best_axis_1e-16_ohm_m2": 14.3, "resistivity_times_mean_free_path_along_worst_axis_1e-16_ohm_m2": 31.3}, "ground_state": {"method": "r²SCAN", "program": "dft", "energy_above_hull_meV_per_atom": 16, "magnetic_order": "none"}, "notes_on_the_results": {"notes": ["The plasma frequency is 4.52 eV along b, 3.85 along a and 2.68 along c, with a root mean square of 3.76. On their own k-mesh, these sums have 0.51 states per eV and atom at the Fermi level.", "The resistivity times λ is 14.3 × 10⁻¹⁶ Ω m² along b, 19.1 along a and 31.3 along c, with a harmonic mean of 19.5."]}, "run_times": {"this_property": ["r²SCAN single point with band energies (8 atoms, 240 k-points, bands at 83 k-points): 29 s on 4 vCPUs (AMD EPYC).", "r²SCAN single point with band energies, 6 runs (8 atoms, 240 k-points): from 10 s (bands at 192 k-points) to 25 s (bands at 1,184 k-points) on 16 vCPUs (AMD EPYC), summing to 1.8 min.", "BoltzTraP2, band interpolation and Boltzmann transport, 4 runs (8 atoms, 5 bands): from 5 s (83 irreducible k-points) to 10 s (1,184 irreducible k-points) on 4 vCPUs (AMD EPYC), summing to 26 s.", "Together these used 32 vCPU-minutes."]}}